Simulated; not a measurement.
{"formula": "LuAsSe", "space_group": "Pnma", "property": "electric field gradients and quadrupole couplings", "method": {"name": "r²SCAN", "program": "dft", "known_error": "These runs use's own PAW data, which differ from the ground state's."}, "notes": ["The gradients are for atoms at rest. Vzz is the tensor's principal value of largest size. A coupling is the size of eQVzz/h, for the isotope's tabulated quadrupole moment Q (Stone, IAEA, INDC(NDS)-0833, 2021).", "Spin–orbit coupling is left out, which can move the gradients at and beside Lu. In our tests it moved some heavy elements' by next to nothing, and Bi's in Bi₂Se₃ by over half."], "caution": "Some of these results are doubtful; see the notes after them.", "values": {"sites": {"Lu": {"Vzz_1e21_V_per_m2": 4.85, "asymmetry": 0.24, "isotope": "175Lu", "quadrupole_coupling_size_MHz": 410, "highest_NQR_line_MHz": 87.3}, "As": {"Vzz_1e21_V_per_m2": -31.5, "asymmetry": 0.17, "Vzz_axis": "along a", "isotope": "75As", "quadrupole_coupling_size_MHz": 237, "highest_NQR_line_MHz": 119}, "Se": {"Vzz_1e21_V_per_m2": -3.89, "asymmetry": 0.26}}}, "structure": {"cell": {"a": 17.185, "b": 3.837, "c": 3.863}, "sites": [["Lu", "4c", 0.1394, 0.25, 0.2355], ["As", "4c", 0.0014, 0.25, 0.719], ["Se", "4c", 0.312, 0.25, 0.2379]], "relaxed_in": "r²SCAN", "starting_structure": "a calculated one from the Materials Project"}, "ground_state": {"method": "r²SCAN", "program": "dft", "energy_above_hull_meV_per_atom": null, "magnetic_order": "none"}, "notes_on_the_results": {"notes": ["By Löwdin's projections in the DFT code, As's p orbital along the axis of Vzz holds 1.46 electrons, and the two across it 0.99 each on average. These counts move charge from anions to cations, so they compare only between sites with like neighbours, and to about 0.03 electron. In our tests such counts followed large changes of a gradient, but not always those of about 10%.", "At Lu and Se, a coarser mesh of k-points may change the gradient by up to a quarter, or by 0.04 × 10²¹ V/m² where it is small.", "The remaining notes are on the crystal's structure and ground state.", "The ground state's bands, in r²SCAN, touch or overlap only slightly, and that functional can close a real gap.", "We don't give the energy above the hull, which is in doubt."]}, "run_times": {"this_property": ["r²SCAN single point with electric field gradients (12 atoms, 756 k-points): 62 s on 4 vCPUs (Intel Xeon).", "r²SCAN single point with electric field gradients on a coarser k-mesh as a check (12 atoms, 324 k-points): 87 s on 4 vCPUs (Intel Xeon).", "r²SCAN single point (12 atoms, 160 k-points): 37 s on 4 vCPUs (AMD EPYC).", "Together these used 12 vCPU-minutes."]}}